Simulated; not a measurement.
{"formula": "Mg12Ga6Al", "space_group": "R-3", "property": "electric field gradients and quadrupole couplings", "method": {"name": "r²SCAN", "program": "dft", "known_error": "In our tests on 74 crystals, 83 quadrupole couplings of various elements lay typically 10% from the measured ones, and within 25% four times in five, though small ones can be far off."}, "caution": "Some of these results are doubtful; see the notes after them.", "values": {"sites": null}, "structure": {"cell": {"a": 13.122, "c": 7.511}, "sites": [["Mg", "18f", 0.0072, 0.1384, 0.6659], ["Mg", "18f", 0.0669, 0.5664, 0.6691], ["Ga", "18f", 0.0264, 0.2753, 0.3364], ["Al", "3a", 0, 0, 0]], "relaxed_in": "r²SCAN", "starting_structure": "a calculated one from the Alexandria database"}, "ground_state": {"method": "r²SCAN", "program": "dft", "energy_above_hull_meV_per_atom": 88, "magnetic_order": "none"}, "notes_on_the_results": {"notes": ["The gradients are for atoms at rest. Vzz is the tensor's principal value of largest size, in 10²¹ V/m², and η its asymmetry. C_Q is the size of eQVzz/h, for ²⁷Al, which has spin 5/2 and Q = +146.6 mb (Stone, IAEA, INDC(NDS)-0833, 2021). A site's number counts its element's sites in the structure's order. None is given as a value, since a gradient at Al didn't settle.", "The gradient at Al didn't settle, since its Vzz of about −0.17 changes by 0.06 on a coarser mesh of k-points.", "Vzz at other sites: Mg1 +0.21, Mg2 +0.46, Ga +3.03.", "At another element's site that isn't called unsure, a coarser mesh of k-points may change the gradient by up to a quarter, or by 0.04 × 10²¹ V/m² where it is small."]}, "run_times": {"this_property": ["r²SCAN single point with electric field gradients, 2 runs (19 atoms): 12 s (500 k-points) and 14 s (256 k-points) on 16 vCPUs."]}}